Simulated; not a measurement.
{"property": "migration barrier, by several methods", "host": "HfSiO4", "host_structure": "zircon-type", "defect": "interstitial Ti", "charge": 2, "unpaired_electrons": 2, "definition": "The highest point of the lowest path that was found on which the guest can travel without end in at least one direction, counted from the defect's lowest form (a form is a relaxed local minimum), at a fixed charge and spin. As for diffusion in equilibrium, the path needn't pass through that form, though a guest that starts there has to get out of it first. The guest may take a host atom's site while that atom stays beside it (within 3.3 Å for the lowest form, unless the path has a lower one, and about 4.7 Å on the way, or 0.3 Å more in the larger cell). It leaves out the energy to form the defect, and any trapping at others. That path is r²SCAN's, for travel along [0 0 1]. A rough first look in r²SCAN tried the charges +4, +3 and +2. This one was taken as the lowest of those over part of the gap. It needn't be the stable one at a given Fermi level.", "in_every_method": "The structures are r²SCAN's, in fixed supercells on the host's r²SCAN lattice, and the other methods' values are at those. A method shares the doubts of those that it builds on. There is no zero-point, thermal or spin–orbit term, and the two functionals have no added dispersion term. The number of unpaired electrons is held. A charged cell has a uniform background, and no correction, which would nearly cancel in a barrier.", "check_against_measurements": "The only measured barriers of interstitials in oxides were of H, Li and He in TiO₂, SnO₂ and In₂O₃. The methods agreed far better with each other than with those. The search can miss a lower form or path, which no later method would mend, and a measured barrier can include trapping or be along a harder direction.", "methods": [{"method": "r²SCAN", "program": "dft", "how": "Plane-wave PAW DFT, on the host's r²SCAN lattice, with the supercell fixed and all atoms free. Forms were relaxed from many starts and joined by climbing-image elastic bands, in r²SCAN at 420 eV, in 96 sites with one mean-value k-point. The search then went on from its low forms and hops in 324 sites with the Γ point. In all it took 112 relaxations and 60 bands in r²SCAN. r²SCAN's barrier is from single points on the deciding structures, at 520 eV with one mean-value k-point. Those runs were made earlier, and aren't among the times below.", "known_error": "It missed 5 measured barriers in oxides by 0.42 eV on average (at worst 1.16 too low).", "barrier_eV": 0.29}, {"method": "HSE06", "program": "dft", "how": "r²SCAN's value, plus the change from r²SCAN to HSE06 in self-consistent single points, in 96 sites at 520 eV with one mean-value k-point.", "known_error": "It missed 5 measured barriers in oxides by 0.44 eV on average (at worst 1.17 too low).", "barrier_eV": 0.33}, {"method": "RPA+ on r²SCAN's orbitals", "program": "dft", "how": "r²SCAN's value, plus the change from r²SCAN to exact exchange with random-phase correlation and a local short-range correction, evaluated once on r²SCAN's orbitals. That is for the whole cell of 96 sites at 500 eV, without the cores' correlation, at the one k-point (½, ½, 0).", "known_error": "It missed 5 measured barriers in oxides by 0.47 eV on average (at worst 1.16 too low). Another k-point moved its change by up to 0.24 eV in a test with a small gap, and by 0.03 or less in four others.", "barrier_eV": 0.33, "each_run_with_its_scf": ["46.5 minutes on 32 vCPUs, with 36 GiB", "43.4 minutes on 32 vCPUs, with 36 GiB"]}, {"method": "RPA+ on HSE06's orbitals", "program": "dft", "how": "HSE06's value, plus the change from HSE06 to exact exchange with random-phase correlation and a local short-range correction, evaluated once on HSE06's orbitals. That is for the whole cell of 96 sites at 500 eV, without the cores' correlation, at the one k-point (½, ½, 0).", "known_error": "It missed 5 measured barriers in oxides by 0.47 eV on average (at worst 1.16 too low). Other k-points moved its change by up to 0.05 eV in five hops in Si and Ge.", "barrier_eV": 0.31, "each_run_with_its_scf": ["55.9 minutes on 60 vCPUs, with 53 GiB", "73.5 minutes on 60 vCPUs, with 53 GiB"]}, {"method": "CCSD(T) embedded in RPA+", "program": "dft", "how": "The value in RPA+ on HSE06's orbitals, plus the change when coupled cluster with singles, doubles and perturbative triples replaces it for 58 electrons on and around 1 Ti and 6 O, in the same cell and at the same k-point. It keeps about 8 to 11 virtual natural orbitals for each occupied one, with an MP2 correction for more. The rest of the crystal stays in RPA+.", "known_error": "It missed 5 measured barriers in oxides by 0.46 eV on average (at worst 1.13 too low). A larger region or more virtual orbitals moved it by up to 0.03 eV in five simple closed-shell hops.", "barrier_eV": 0.34, "each_run_with_its_scf_and_rpa": ["156.7 minutes on 60 vCPUs, with 93 GiB", "141.5 minutes on 60 vCPUs, with 94 GiB"]}], "warnings_in_those_runs": {"correlation_precision": "With these settings, the correlated method runs partly below double precision."}, "structures": {"about": "r²SCAN's places in the smaller cell, in Å, of the atoms near the change, at the minimum and then at the saddle, where like atoms are paired by nearness. The saddle needn't lie beside the minimum, so the arrows needn't show a single hop, and an atom's periodic image may be nearer to the guest than the place that is shown. A star marks CCSD(T)'s region.", "unit_cell_ang": [[6.582, 0.0, 0.0], [0.0, 6.582, 0.0], [0.0, 0.0, 5.971]], "supercell_ang": [[-6.582, 6.582, 5.971], [6.582, -6.582, 5.971], [6.582, 6.582, -5.971]], "atoms": ["Ti* 0.00 0.00 0.00 → -0.11 0.04 -0.66", "O* 0.36 1.98 -0.28 → 0.39 1.92 -0.29", "O* -1.67 -0.44 -1.14 → -1.96 -0.48 -1.20", "O* 0.36 -1.98 0.28 → 0.35 -1.72 0.22", "O* 1.40 -0.38 -1.51 → 1.58 -0.45 -1.69", "O* -1.67 0.44 1.15 → -1.57 0.45 1.04", "O* 1.40 0.38 1.51 → 1.52 0.43 1.71", "O -0.53 1.66 -2.62 → -0.54 1.48 -2.52", "Si 1.64 -1.83 -0.75 → 1.70 -1.81 -0.75", "Si 1.65 1.83 0.75 → 1.63 1.75 0.78", "Hf -1.86 1.80 -0.81 → -1.96 1.86 -0.75", "Hf -1.86 -1.80 0.81 → -1.86 -1.74 0.78", "Si -1.73 -1.67 -2.24 → -1.82 -1.72 -2.27", "Hf 1.58 1.72 -2.25 → 1.63 1.76 -2.27", "O -0.50 -1.67 -3.29 → -0.53 -1.64 -3.24", "O -0.53 -1.66 2.62 → -0.54 -1.64 2.61", "Hf 1.58 -1.73 2.25 → 1.56 -1.65 2.27", "Si -1.73 1.67 2.24 → -1.70 1.63 2.21"]}, "run_times": ["r²SCAN single point, in the DFT code, 2 runs (97 atoms): 21 to 25 s each on 16 vCPUs (AMD EPYC).", "HSE06 single point, in the DFT code, 2 runs (97 atoms): 141 to 169 s each on 16 vCPUs (AMD EPYC).", "RPA+ single point on r²SCAN's orbitals, in the DFT code, 2 runs (97 atoms): 2,602 to 2,795 s each on 32 vCPUs (AMD EPYC).", "RPA+ single point on HSE06's orbitals, in the DFT code, 2 runs (97 atoms): 3,356 to 4,410 s each on 60 vCPUs (Intel Xeon).", "CCSD(T) within RPA+ single point on HSE06's orbitals, in the DFT code, 2 runs (97 atoms): 8,492 to 9,405 s each on 60 vCPUs (Intel Xeon)."]}